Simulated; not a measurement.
{"property": "how strain changes a hop's barrier", "host": "zinc-blende ZnSe", "formula": "ZnSe", "defect": "Sn on a site of Zn paired with a vacancy of Zn", "symbol": "Sn_Zn–v_Zn", "method": "Plane-wave PAW DFT, in a supercell of 256 sites with one k-point away from Γ, Gaussian smearing of 0.01 eV and no symmetry, at 0 K and without vibrations, dispersion or spin–orbit coupling. The starts are the lowest form and the highest saddle of the lowest path for long-range travel that a search with elastic bands had found in r²SCAN, without strain and with an older build. That path keeps the vacancy within 5.6 Å of the guest. r²SCAN relaxed the atoms to 0.005 eV/Å without strain, and to 0.01 at each strain of the series. The saddle, to twice those forces, came from a minimum-mode search that tested its curvature and order once but not its ends, and was mostly followed by relaxations across that mode and our own Newton steps along it. HSE06 and PBEsol each moved the atoms again, without strain. Each method has its own lattice and elastic constants, and its cutoff's middle is 450 eV in r²SCAN, 390 eV in HSE06 and 390 eV in PBEsol. Each relaxed cell was searched for lower electronic states. A strained one starts from the unstrained structure and magnetic order, so another form may come lower under strain. Dipoles come from the stress less the perfect supercell's, averaged over the defect's own symmetry.", "known_error": "This kind missed its check against measurements. The main methods missed five measured migration volumes, all small, by 93% of their mean size on average. Only one was in a host with a gap, germanium, where r²SCAN has the right sign but over twice the size. No saddle's anisotropy was checked. A migration volume can depend on the supercell's size, mostly in oxides and Ge. In r²SCAN a larger supercell changed 13 of 77 migration volumes by over 10% and 0.5 Å³, with a median of 19% among those. Ten of them were among the 32 in oxides, and two among the five in Ge.", "definitions": "Strain and stress are positive in tension. The conventional cell's a lies along x and its b in the plane of x and y, and tensors are listed as xx, yy, zz, yz, xz and xy. The elastic dipole is minus the formation energy's slope in the strain, with the atoms' chemical potentials fixed. The relaxation volume is that energy's slope in the pressure, where 1 Å³ is 6.24 meV/GPa. It's the crystal's change of volume at a fixed number of sites. An atom's listed neighbours are only its nearest, and may leave out bonds that are over about a tenth longer. So these volumes and the series leave out the new site that a vacancy's atom may take elsewhere, which its formation volume and enthalpy would include. The barrier is the saddle's energy over the lowest form's, which needn't lie beside it, and leaves out the defect's formation. The migration dipole is the saddle's less the mean over the lowest form's orientations, and a positive migration volume means that pressure raises the barrier. Under biaxial strain the crystal is a film on the named plane with a free face, and under uniaxial stress a bar along the named direction with free sides, both by linear elasticity. Slopes are for the printed orientation under each equivalent plane or direction. The series takes at each sign the one that lowers the energy most, as if the defect could turn, and does so for the form and the saddle separately, so it gives the easiest copy of this hop, which needn't be enough for long-range travel. The barrier's slopes hold only while a strain splits the lowest form's orientations by less than kT.", "notes": ["Another saddle on the path lay within 0.15 eV of this one, and could become the highest under strain.", "This charge needn't be the stable one at a given Fermi level."], "host_crystal": {"space_group": "F-43m", "a_b_c_Å": {"r²SCAN": [5.667, 5.667, 5.667], "HSE06": [5.701, 5.701, 5.701], "PBEsol": [5.634, 5.634, 5.634]}, "volume_per_atom_Å3": {"r²SCAN": 22.74, "HSE06": 23.16, "PBEsol": 22.35}, "bulk_modulus_GPa": {"r²SCAN": 65, "HSE06": 62, "PBEsol": 65}, "elastic_constants_in_r²SCAN_GPa": {"C11": 90, "C12": 53, "C44": 41}, "band_gap_eV": {"r²SCAN": 1.88, "HSE06": 2.34, "PBEsol": 1.24}, "gap_under_pressure_meV_per_GPa": {"r²SCAN": 65.6, "HSE06": 72.1, "PBEsol": 60.9}}, "lowest_form": {"charge": 0, "net_spin_μB": 0, "structure_in_r²SCAN": {"point_group_within_0.04_Å": "m", "in_words": "One Sn has 4 Se at 2.52 to 2.59 Å, and lies on a site of Zn, which in the perfect crystal has 4 neighbours at a mean 2.45 Å. A site of Zn, which in the perfect crystal has 4 neighbours at a mean 2.45 Å, is empty, with 4 Se at 2.28 to 2.30 Å from its middle.", "nearest_atoms_Å": ["Sn 1.39 -1.39 -0.03", "Se -0.12 0.12 -1.37", "Se -0.07 2.73 1.35", "Se -2.71 2.71 -1.32", "Se -2.73 0.07 1.35", "Se 2.90 0.04 1.50", "Se -0.04 -2.90 1.50", "Se 2.92 -2.92 -1.45"]}, "Bader_charges_and_volumes_in_r²SCAN": "Sn +1.28 e and 21.4 Å³; the perfect host's Se -0.84 e and 30.9 Å³; the perfect host's Zn +0.84 e and 14.6 Å³", "elastic_dipole_eV": {"r²SCAN": [0.5, 0.5, 0.6, -0.2, 0.2, 0.0], "HSE06": [0.5, 0.5, 0.5, -0.1, 0.1, -0.1], "PBEsol": [-1.1, -1.1, -0.7, -0.2, 0.2, 0.1]}, "relaxation_volume_Å3": {"r²SCAN": 1.3, "HSE06": 1.3, "PBEsol": -2.3}}, "saddle": {"charge": 0, "net_spin_μB": 0, "structure_in_r²SCAN": {"point_group_within_0.04_Å": "m", "in_words": "One Sn has 4 Se at 2.48 to 2.58 Å, and lies on a site of Zn, which in the perfect crystal has 4 neighbours at a mean 2.45 Å. One Zn lies between the sites, with 1 Se at 2.42 Å and 4 Se at 2.70 to 2.73 Å. A site of Zn, which in the perfect crystal has 4 neighbours at a mean 2.45 Å, is empty, with 3 Se at 2.27 to 2.37 Å and 1 Se at 2.55 Å from its middle. A second has the same distances.", "nearest_atoms_Å": ["Zn -1.34 0.34 -0.34", "Sn 2.36 -1.04 1.04", "Se 0.81 3.08 2.36", "Se 0.81 -2.36 -3.08", "Se -1.92 0.37 -3.00", "Se -1.92 3.00 -0.37", "Se -1.94 -2.30 -0.34", "Se -1.94 0.34 2.30", "Se 1.06 0.45 -0.45", "Se 0.88 -2.53 2.53", "Se 3.84 -2.56 -0.42", "Se 3.84 0.42 2.56"]}, "Bader_charges_and_volumes_in_r²SCAN": "Sn +1.31 e and 21.2 Å³; Zn +0.93 e and 13.4 Å³", "elastic_dipole_eV": {"r²SCAN": [2.9, -2.7, -2.7, -1.4, -0.1, 0.1], "HSE06": [2.8, -2.9, -2.9, -1.4, -0.1, 0.1], "PBEsol": [1.5, -3.8, -3.8, -1.5, -0.1, 0.1]}, "relaxation_volume_Å3": {"r²SCAN": -2.0, "HSE06": -2.5, "PBEsol": -5.0}}, "hop": {"largest_moves_between_its_ends": "Zn by (0.0, 2.9, 2.9) Å", "barrier_eV": {"r²SCAN": 1.32, "HSE06": 1.34, "PBEsol": 1.27}, "migration_dipole_eV": {"r²SCAN": [2.4, -3.2, -3.2, -1.4, -0.1, 0.1], "HSE06": [2.3, -3.4, -3.4, -1.4, -0.1, 0.1], "PBEsol": [2.4, -2.8, -2.8, -1.5, -0.1, 0.1]}, "migration_volume_Å3": {"r²SCAN": -3.2, "HSE06": -3.8, "PBEsol": -2.7}, "slopes_of_the_barrier": {"meV_per_%_of_biaxial_strain": {"(0 0 1), (0 1 0)": {"r²SCAN": -30, "HSE06": -29, "PBEsol": -30}, "(1 0 0)": {"r²SCAN": 92, "HSE06": 94, "PBEsol": 86}}, "meV_per_%_of_strain_under_uniaxial_stress": {"[1 1 0], [1 0 -1]": {"r²SCAN": -16, "HSE06": -15, "PBEsol": -16}, "[1 -1 0], [1 0 1]": {"r²SCAN": -14, "HSE06": -14, "PBEsol": -14}, "[0 1 1]": {"r²SCAN": 60, "HSE06": 61, "PBEsol": 58}, "[0 1 -1]": {"r²SCAN": 33, "HSE06": 34, "PBEsol": 29}}}, "classical_rates_with_an_assumed_prefactor_of_1e13_per_s": {"at_400_°C": {"log10_of_hops_per_s": {"r²SCAN": 3.1, "HSE06": 3.0, "PBEsol": 3.5}, "factor_at_1_GPa_of_pressure": {"r²SCAN": 1.4, "HSE06": 1.5, "PBEsol": 1.3}, "range_of_the_methods_in_decades": 0.5}}}, "agreement_of_the_methods": "Each of the defect's volumes and slopes has 3 methods. Of the 9 that aren't close to zero, they differ on the sign of 1 (the volume of the lowest form), and their range is a median 9% of the largest size.", "series_in_r²SCAN": {"hydrostatic_pressure": {"volume_change_%": [-1.5, 0.0, 1.5], "pressure_GPa": [1.01, 0.0, -0.94], "lowest_form": {"change_in_formation_energy_meV": [2, 0, -14], "mean_distance_from_Sn_to_its_4_nearest_Se_Å": [2.558, 2.565, 2.572], "mean_distance_from_an_empty_site_of_Zn_to_its_neighbours_Å": [2.258, 2.294, 2.333]}, "saddle": {"change_in_formation_energy_meV": [-19, 0, 5], "mean_distance_from_Sn_to_its_4_nearest_Se_Å": [2.542, 2.55, 2.558], "mean_distance_from_an_empty_site_of_Zn_to_its_neighbours_less_any_that_has_left_its_site_Å": [2.359, 2.386, 2.413]}, "barrier_eV": [1.304, 1.324, 1.344]}, "biaxial_strain_on_(0 0 1)_unless_another_is_named": {"strain_%": [-2.0, -1.0, 0.0, 1.0, 2.0], "stress_GPa": [-1.73, -0.84, 0.0, 0.78, 1.52], "volume_change_per_unit_strain": 0.83, "lowest_form": {"plane": ["(0 0 1)", "(0 0 1)", null, "(0 1 0)", "(0 1 0)"], "change_in_formation_energy_meV": [-16, -3, 0, -10, -29], "mean_distance_from_Sn_to_its_4_nearest_Se_Å": [2.56, 2.563, 2.565, 2.569, 2.574], "mean_distance_from_an_empty_site_of_Zn_to_its_neighbours_Å": [2.254, 2.273, 2.294, 2.317, 2.338]}, "saddle": {"plane": ["(1 0 0)", "(1 0 0)", null, "(0 0 1)", "(0 0 1)"], "change_in_formation_energy_meV": [-197, -93, 0, -46, -118], "mean_distance_from_Sn_to_its_4_nearest_Se_Å": [2.542, 2.546, 2.55, 2.555, 2.559], "mean_distance_from_an_empty_site_of_Zn_to_its_neighbours_less_any_that_has_left_its_site_Å": [2.362, 2.374, 2.386, 2.404, 2.422]}, "barrier_eV": [1.143, 1.234, 1.324, 1.288, 1.235]}, "uniaxial_stress_along_[1 1 0]_unless_another_is_named": {"strain_%": [-1.0, 0.0, 1.0], "stress_GPa": [-0.83, 0.0, 0.8], "volume_change_per_unit_strain": 0.42, "lowest_form": {"direction": ["[1 1 0]", null, "[0 1 -1]"], "change_in_formation_energy_meV": [-1, 0, -6], "mean_distance_from_Sn_to_its_4_nearest_Se_Å": [2.563, 2.565, 2.567], "mean_distance_from_an_empty_site_of_Zn_to_its_neighbours_Å": [2.283, 2.294, 2.306]}, "saddle": {"direction": ["[0 1 1]", null, "[1 1 0]"], "change_in_formation_energy_meV": [-61, 0, -22], "mean_distance_from_Sn_to_its_4_nearest_Se_Å": [2.548, 2.55, 2.553], "mean_distance_from_an_empty_site_of_Zn_to_its_neighbours_less_any_that_has_left_its_site_Å": [2.378, 2.386, 2.394]}, "barrier_eV": [1.264, 1.324, 1.308]}}, "run_times": ["r²SCAN relaxation and search for lower states of the perfect supercell, in the DFT code (256 atoms): 343 s on 32 vCPUs (Intel Xeon).", "r²SCAN relaxation and search for lower states, in the DFT code (255 atoms): 510 s on 32 vCPUs (Intel Xeon 6975P-C).", "r²SCAN relaxations and searches for lower states under strain of the perfect supercell, in the DFT code, 7 runs (256 atoms): 743 to 1,732 s each on 32 vCPUs (AMD EPYC 9755, Intel Xeon 6975P-C).", "r²SCAN relaxations and searches for lower states under strain, in the DFT code (255 atoms): 4,886 s on 32 vCPUs (AMD EPYC 9755).", "r²SCAN saddle search and search for lower states, in the DFT code (255 atoms): 2,122 s on 32 vCPUs (Intel Xeon 6975P-C).", "r²SCAN saddle searches and searches for lower states under strain, in the DFT code (255 atoms): 6,454 s on 32 vCPUs (AMD EPYC 9755).", "HSE06 relaxation and search for lower states of the perfect supercell, in the DFT code (256 atoms): 89 s on one H100.", "HSE06 relaxation and search for lower states, in the DFT code (255 atoms): 96 s on one H100.", "HSE06 saddle search and search for lower states, in the DFT code (255 atoms): 103 s on one H100.", "PBEsol relaxation and search for lower states of the perfect supercell, in the DFT code (256 atoms): 365 s on 32 vCPUs (AMD EPYC 9755).", "PBEsol relaxation and search for lower states, in the DFT code (255 atoms): 398 s on 32 vCPUs (Intel Xeon 6975P-C).", "PBEsol saddle search and search for lower states, in the DFT code (255 atoms): 475 s on 32 vCPUs (AMD EPYC 9755)."]}